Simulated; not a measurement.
{"step": "Ta(NH)Br4* → Ta(NH)Br3* + Br*", "face": "ε-TaN(10-11)", "about": "Part of a network of reactions for the thermal atomic layer deposition of TaN on itself. The slab was cut from the crystal at rev-vdW-DF2's lattice (a = 5.210, c = 2.913 Å), and is 9.2 Å thick, with its lowest 58% of atoms held and N outermost. In rev-vdW-DF2 it had the lowest surface energy of 12 endings with the film's own formula, of 4 low-index faces that aren't polar, each in its smallest cell. In rev-vdW-DF2's tests of this slab with Cl, CO and an adatom, a finer k-mesh than the energies' moved an energy of adsorption by up to 0.02 eV (0.7%), a wider cell (where the site was the same) by 0.006 eV (0.3%), and more held layers by 0.03 eV (1.1%), where the percentages are of those energies' mean size. Vibrations are taken on a rigid slab, so by the reduced mass the stretch of a bond to one of its N, other than H's, can be a quarter or more too low. The film is taken to be this form of the crystal, though it may grow in another, or be amorphous.", "method": "Plane-wave PAW DFT in our DFT code. rev-vdW-DF2 made the structures and vibrations, from starts that learned potentials proposed, and r²SCAN+rVV10, optB88-vdW and RPBE are single points on those structures. optB88-vdW is close kin to rev-vdW-DF2, so their agreement shows little, and RPBE has no dispersion, so it binds large fragments too weakly. A star marks what is adsorbed. Each fragment is alone in its cell on a clean face, where a film that grows is crowded and rough. Energies are electronic, with no zero-point energy unless they say so. The slab is Ta48N48, with its lowest 56 atoms held, in a cell of 1.12 nm² by 27.5 Å, with a dipole correction. Its k-mesh is 2×2 shifted for structures and 3×3 shifted for energies, which are extrapolated from a Gaussian smearing of 0.2 eV. Each energy had a search for lower electronic states. rev-vdW-DF2's also tested for a magnet, and the other methods have spin only where it found one. Wavenumbers are with the slab held still, so by the reduced mass the stretch of a bond to one of its atoms is too low, by up to about half where that atom is much the lighter. Reactants and products are each at their lowest found, and apart, from runs that aren't among those timed here. Atoms count as bonded within 1.22 times the sum of their covalent radii plus 0.1 Å, and hollows of different stacking aren't told apart.", "search": "The learned potential PET-MAD began 18 scans and 40 guesses with the bonds half made, and refined the lowest, which it also tried at 24 other places. Another learned potential climbed from 32 copies of the lowest tops. DFT tried 4 of the lowest paths, and a lower one may exist. Moves between sites and conformers are taken to be faster than the step. One calculator jumped between all these structures, which is the likely cause of any warning on its trajectory's energy.", "known_errors": ["Against 15 barriers of small molecules on Ru, Rh, Ir and NiAl, derived from measurements (three are those of functionals that match molecular beams, one of them RPBE), the mean absolute error was 0.41 eV (46% of the mean size) in rev-vdW-DF2, 0.50 (55%) in r²SCAN+rVV10, 0.35 (39%) in optB88-vdW and 0.16 (18%) in RPBE. On average rev-vdW-DF2 put the 7 from the gas 0.56 eV (77%) too low, the 5 splittings on the surface 0.29 eV (31%) too low and the 3 recombinations 0.28 eV (22%) too high. In rev-vdW-DF2, 29 differences between them of over 0.2 eV (0.87 on average) were 58% off, and 86% had the right sign. So rev-vdW-DF2 missed our pass mark (0.2 eV and 25%, with differences under 50% off and 85% right in sign). RPBE met it. Trends between faces are barely tested. No measured case had a halogen, a precursor or a large ligand, or was on Mo or a silicide.", "In all 26 whole reactions that were checked against tabulated enthalpies (of metal halides, carbonyls and RuO₄), all four methods put the way from the gaseous precursor to the film too far uphill, by a mean 1.6 to 1.9 eV a molecule (47% to 57% of the mean size). Their spread doesn't show this error, and how it's shared among the steps is unknown.", "A random 162 steps were searched again on PET-MAD alone, about three times as hard and from another seed. In rev-vdW-DF2 its top was over 0.1 eV lower (about 14% of a typical barrier) in 24, and that much higher in 11. Only 10 of the lower ones were converged saddles that lead to the products, and those were at most 0.5 eV lower.", "As a test of the program alone, VASP made r²SCAN+rVV10 single points on the same structures for 1099 steps of smaller fragments without spin. Its barriers differed from our DFT code's by a mean 0.004 eV (0.6% of their mean size), and by at most 0.03."], "outcome": "The top is a saddle that was converged on DFT's forces, with a negative curvature along its mode. DFT relaxations from its two sides gave the structures before and after it. Those could stop at 0.05 eV/Å, so either may be a shelf and no true minimum.", "top_above_the_reactants_eV": {"rev-vdW-DF2": 0.03, "r²SCAN+rVV10": 0.04, "optB88-vdW": 0.04, "RPBE": 0.02, "range": "0.02 eV, of values near zero (0.01 eV without RPBE)"}, "reaction_energy_eV": {"rev-vdW-DF2": -1.14, "r²SCAN+rVV10": -1.13, "optB88-vdW": -1.03, "RPBE": -1.0, "range": "0.14 eV, 13% of their mean size (0.11 eV without RPBE)", "signs": "agree"}, "rates": {"about": "By transition-state theory, at kT/h over the highest in free energy of the top and the two sides, with no tunnelling, diffusion or count of equivalent paths. Where two fragments meet, a constant is per site, and is to be multiplied by both coverages. The adsorbate's atoms vibrate harmonically on a rigid slab, with imaginary modes and those under 50 cm⁻¹ raised to that, which understates the entropy of what is loosely bound.", "°C": [200, 300, 400], "forward": {"rev-vdW-DF2_zero_point_change_to_the_top_eV": -0.01, "rev-vdW-DF2_prefactor_over_the_top_at_300_°C_per_s": "1.9e+12", "log10_rate_constant_per_s": {"rev-vdW-DF2": [12.0, 12.0, 12.1], "r²SCAN+rVV10": [11.9, 12.0, 12.0], "optB88-vdW": [11.9, 12.0, 12.0], "RPBE": [12.1, 12.2, 12.2], "range": [0.2, 0.2, 0.2], "range_without_RPBE": [0.1, 0.0, 0.1]}}, "backward": {"rev-vdW-DF2_zero_point_change_to_the_top_eV": 0.0, "rev-vdW-DF2_prefactor_over_the_top_at_300_°C_per_s": "1.6e+12", "log10_rate_constant_per_s": {"rev-vdW-DF2": [-0.3, 1.9, 3.4], "r²SCAN+rVV10": [-0.3, 1.9, 3.4], "optB88-vdW": [0.8, 2.8, 4.2], "RPBE": [1.3, 3.2, 4.5], "range": [1.6, 1.3, 1.1], "range_without_RPBE": [1.1, 0.9, 0.8]}}}, "in_rev-vdW-DF2": {"apart": {"Ta(NH)Br4*": "Ta to 1 N and 2 Ta; Br to 1 Ta (×2); Br to 2 Ta; N to 2 Ta", "Ta(NH)Br3*": "Ta to 2 N and 4 Ta; Br to 2 Ta (×2); N to 2 Ta", "Br*": "Br to 2 Ta"}, "along_the_path": {"before": {"eV_against_the_top_on_the_structures_mesh": -0.03, "parting_Ta1–Br4_Å": 2.87, "bonded": "Ta to 1 N and 2 Ta; Br to 1 Ta (×2); Br to 2 Ta; N to 2 Ta"}, "top": {"eV_against_the_top_on_the_structures_mesh": 0.0, "parting_Ta1–Br4_Å": 3.32, "bonded": "Ta to 1 N and 2 Ta; Br to 1 Ta (×2); Br to 2 Ta; N to 2 Ta"}, "after": {"eV_against_the_top_on_the_structures_mesh": -0.26, "parting_Ta1–Br4_Å": 5.0, "bonded": "Ta to 1 N and 2 Ta; Br to 1 Ta; Br to 2 Ta (×2); N to 2 Ta"}}, "at_the_top": {"bonds_to_the_slab_Å": {"Ta1–N(s)": [1.99], "Ta1–Ta(s)": [2.85, 2.96], "Br3–Ta(s)": [2.69], "Br4–Ta(s)": [2.57], "Br5–Ta(s)": [2.67, 3.08], "N6–Ta(s)": [2.18, 2.24]}, "own_bonds_Å": {"Ta1–Br2": 2.5, "Ta1–Br3": 2.7, "Ta1–Br5": 2.84, "Ta1–N6": 2.01, "N6–H7": 1.03}, "bader_charge_e": -1.27, "bader_charges_e": {"Ta1": 1.92, "Br2": -0.54, "Br3": -0.51, "Br4": -0.54, "Br5": -0.56, "N6": -1.4, "H7": 0.37}, "work_function_eV": {"clean": 4.28, "with_it": 4.95}, "d_band_centre_of_the_bonded_atoms_when_clean_eV": 0.88, "largest_move_of_a_slab_atom_Å": 0.18, "wavenumbers_cm-1": "27i 40 53 57 61 68 90 93 102 119 146 152 170 174 252 346 423 617 650 809 3281", "structure_Å": "Ta1 0.00 0.00 1.66; Br2 0.41 -0.04 4.12; Br3 -2.54 0.78 2.12; Br4 2.35 -2.33 1.91; Br5 2.47 1.39 1.61; N6 -0.99 -1.45 0.68; H7 -1.60 -2.02 1.28; Ta(s) 1.25 0.12 -0.90; Ta(s) -2.07 0.16 -0.46; N(s) -0.29 1.20 0.10; Ta(s) 3.38 -2.44 -0.44; Ta(s) 3.42 2.72 -0.50; Ta(s) -0.66 -2.50 -1.20"}}, "run_times": ["a search for a fragment's poses with the learned potential PET-MAD (103 atoms): 1,155 s on 16 vCPUs (AMD EPYC).", "a search for a step's saddles with the learned potential PET-MAD (103 atoms): 463 s on 16 vCPUs (AMD EPYC).", "rev-vdW-DF2 search for a saddle and its ends in our DFT code, with the learned potential PET-MAD choosing the steps, 2 runs (103 atoms): 1,614 to 3,103 s each on 16 vCPUs (Intel Xeon).", "rev-vdW-DF2 relaxation of a slab in our DFT code (96 atoms): 72 s on 16 vCPUs (AMD EPYC).", "rev-vdW-DF2 single point on a slab in our DFT code, with a search for lower electronic states, 3 runs (96 to 103 atoms): 88 to 1,171 s each on 16 vCPUs (AMD EPYC, Intel Xeon).", "r²SCAN+rVV10 single point on a slab in our DFT code, with a search for lower electronic states, 2 runs (96 to 103 atoms): 280 to 472 s each on 16 vCPUs (AMD EPYC, Intel Xeon).", "optB88-vdW single point on a slab in our DFT code, with a search for lower electronic states, 2 runs (96 to 103 atoms): 106 to 127 s each on 16 vCPUs (AMD EPYC, Intel Xeon).", "RPBE single point on a slab in our DFT code, with a search for lower electronic states, 2 runs (96 to 103 atoms): 103 to 224 s each on 16 vCPUs (Intel Xeon).", "searches for saddles and their ends with a learned potential, and not DFT (103 atoms): 33 s on one shared H100.", "rev-vdW-DF2 force constants of an adsorbate by finite differences in our DFT code, 2 runs (103 atoms): 737 to 1,010 s each on 16 vCPUs (AMD EPYC, Intel Xeon)."]}